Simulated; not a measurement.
{"formula": "Sc2Se3", "space_group": "C2/m", "property": "elastic stiffness", "method": {"name": "r²SCAN, from the stresses under strains of about 1% with the atoms relaxed, at 0 K", "program": "dft", "known_error": "In our tests of r²SCAN on semiconductors and insulators without moments, the bulk modulus was typically 6% from the measured one (167 crystals), and the shear modulus 4%, mostly too high (57)."}, "notes": ["The constants are the independent ones, in Voigt's notation, with x along a and y in the plane of a and b.", "The first three moduli are a polycrystal's, as Hill's means of Reuss's and Voigt's bounds, and they give the sound speeds and the Debye temperature. The hydrostatic bulk modulus is a single crystal's, in the limit of zero pressure. The minimum conductivity is Cahill's estimate of what vibrations alone would carry in the same solid fully disordered, at high temperature, and isn't the crystal's.", "An elastically stable crystal can still have unstable vibrations."], "structure": {"cell": {"a": 6.67, "b": 11.542, "c": 6.666, "beta": 109.55}, "sites": [["Sc", "2a", 0, 0, 0], ["Sc", "2d", 0, 0.5, 0.5], ["Sc", "4g", 0, 0.3339, 0], ["Se", "4i", 0.2565, 0, 0.7514], ["Se", "8j", 0.2487, 0.3362, 0.7553]], "relaxed_in": "r²SCAN", "starting_structure": "a calculated one from the Alexandria database"}, "values": {"bulk_modulus_GPa": 52.3, "shear_modulus_GPa": 36.5, "young_modulus_GPa": 88.8, "poisson_ratio": 0.22, "elastically_stable": true, "elastic_constants_GPa": {"C11": 106, "C12": 25.0, "C13": 28.2, "C22": 109, "C23": 28.8, "C33": 92.4, "C44": 35.3, "C55": 35.8, "C66": 37.9, "C15": -4.3, "C25": 5.7, "C35": 0.3, "C46": 4.6}, "density_g_per_cm3": 4.49, "hydrostatic_bulk_modulus_GPa": 52.2, "bulk_modulus_bounds_GPa": [52.2, 52.4], "shear_modulus_bounds_GPa": [36.2, 36.8], "universal_anisotropy_index": 0.1, "bulk_over_shear_modulus": 1.43, "young_moduli_along_x_y_z_GPa": [94.1, 96.3, 80.1], "linear_compressibilities_along_x_y_z_per_TPa": [6.13, 5.9, 7.11], "longitudinal_sound_speed_km_per_s": 4.74, "transverse_sound_speed_km_per_s": 2.85, "mean_sound_speed_km_per_s": 3.15, "debye_temperature_K": 325, "minimum_lattice_thermal_conductivity_W_per_m_K": 0.7}, "measured": ["Measured on Sc2Se3 (Sc2S3 type, orthorhombic, Fddd): density 4.55 g/cm³ (298 K)."], "ground_state": {"method": "r²SCAN", "program": "dft", "energy_above_hull_meV_per_atom": 0, "magnetic_order": "none"}, "notes_on_the_results": {"notes": ["The remaining notes are on the crystal's structure and ground state.", "At its size, the gap in r²SCAN is typically 20 to 40% too narrow, by our tests, and can be under half the real one."]}, "run_times": {"this_property": ["r²SCAN relaxation in a fixed cell for the elastic constants, 9 runs (10 atoms, 240 k-points): from 19 s (3 steps) to 34 s (4 steps) on 16 vCPUs (AMD EPYC), summing to 3.5 min."]}}